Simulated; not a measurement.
{"formula": "ZrNi9Zn2", "space_group": "P4/mmm", "property": "plasma frequency and Fermi velocity", "method": {"name": "r²SCAN", "program": "The DFT code and BoltzTraP2 26.3.1", "known_error": "In our tests on 28 metals, its plasma frequencies missed the measured ones by 13% in the median and were mostly too high, most of all in the magnets Fe and FeSn, at 1.7 and 2.6 times the measured."}, "notes": ["BoltzTraP2 interpolated the bands from 164 irreducible k-points. The sums over the Fermi surface are at 300 K, without spin–orbit coupling. The plasma frequency is Drude's, unscreened. All electrons are taken to have one mean free path λ, which isn't calculated. Correlations that make electrons heavier are left out.", "These are the figures of the magnetic order that is given, and can change much with that order.", "The remaining notes are on the crystal's structure and ground state.", "r²SCAN can give a metal moments that are too large, or that the real one lacks, and can choose the wrong order."], "caution": "The crystal's structure or ground state is in some doubt; see the notes after the results.", "values": {"plasma_frequency_eV": 3.38, "rms_fermi_velocity_1e5_m_per_s": 2.9, "resistivity_times_mean_free_path_1e-16_ohm_m2": 15.2, "lowest_plasma_frequency_eV": 2.37, "highest_plasma_frequency_eV": 3.78, "resistivity_times_mean_free_path_along_best_axis_1e-16_ohm_m2": 11.9, "resistivity_times_mean_free_path_along_worst_axis_1e-16_ohm_m2": 34.3, "spin_polarisation_of_current_percent": 9}, "structure": {"cell": {"a": 3.63, "c": 10.586}, "sites": [["Zr", "1a", 0, 0, 0], ["Ni", "1c", 0.5, 0.5, 0], ["Ni", "2e", 0, 0.5, 0.5], ["Ni", "2h", 0.5, 0.5, 0.3382], ["Ni", "4i", 0, 0.5, 0.1797], ["Zn", "2g", 0, 0, 0.3409]], "relaxed_in": "r²SCAN", "starting_structure": "a calculated one from the Alexandria database"}, "ground_state": {"method": "r²SCAN", "program": "dft", "energy_above_hull_meV_per_atom": 35, "magnetic_order": "ferromagnetic", "kind_of_order_is_decided_in_this_method": false}, "notes_on_the_results": {"notes": ["The plasma frequency is 3.78 eV in the ab plane and 2.37 along c, with a root mean square of 3.38.", "The resistivity times λ is 11.9 × 10⁻¹⁶ Ω m² in the ab plane and 34.3 along c, with a harmonic mean of 15.2.", "The mean plasma frequency is 2.49 eV for the majority spin and 2.28 eV for the minority spin, which add in squares. In these sums the two spins have 0.10 and 0.50 states per eV and atom, with root-mean-square velocities of 5.23 and 2.15 × 10⁵ m/s. With one relaxation time, the current's spin polarisation is 9%, in favour of the majority spin.", "The remaining notes are on the crystal's structure and ground state.", "The magnetic order is undecided, since the lowest states are too close to rank with confidence."]}, "run_times": {"this_property": ["r²SCAN single point with band energies, 3 runs (12 atoms, 784 k-points, spin-polarised): from 17 s (bands at 60 k-points) to 37 s (bands at 320 k-points) on 16 vCPUs (AMD EPYC), summing to 77 s.", "BoltzTraP2, band interpolation and Boltzmann transport, 2 runs (12 atoms): 13 s (24 bands, 164 irreducible k-points) and 14 s (23 bands, 60 irreducible k-points) on 4 vCPUs (AMD EPYC).", "Together these used 22 vCPU-minutes."]}}